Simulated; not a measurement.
{"formula": "ZrNI", "space_group": "Pmmn", "property": "spin–orbit splittings at the band edges", "method": {"name": "r²SCAN with spin–orbit coupling", "program": "dft", "known_error": "In our tests on 11 semiconductors with no atom heavier than tellurium, r²SCAN's split-off energies were typically 5% under the measured ones (in Carrier and Wei, arXiv:cond-mat/0403409), while its gaps are usually too narrow, and its spin splittings have had only one test against measurement (Sakano et al., arXiv:1205.3005)."}, "notes": ["The bands, and so the gap, were made self-consistent with spin–orbit coupling, with no atom moved.", "The crystal has an inversion, which with time reversal keeps every level twofold, so no band's spins are split.", "The remaining notes are on the crystal's structure and ground state.", "The gap in r²SCAN+rVV10 is typically 20 to 30% too narrow, by our tests.", "With spin–orbit coupling a gap in r²SCAN+rVV10 is usually too narrow, so it needn't be nearer the real one than the gap without."], "values": {"r²SCAN_gap_without_the_coupling_eV": 1.67, "r²SCAN_gap_with_the_coupling_eV": 1.51, "valence_top_at": "Γ", "conduction_bottom_at": "Γ", "valence_spin_splitting_meV": 0, "valence_spin_splitting_coefficient_α_eV_Å": 0, "conduction_spin_splitting_meV": 0, "conduction_spin_splitting_coefficient_α_eV_Å": 0}, "structure": {"origin_choice": 2, "cell": {"a": 3.746, "b": 4.1, "c": 9.475}, "sites": [["Zr", "2a", 0.25, 0.25, 0.0902], ["N", "2b", 0.25, 0.75, 0.0246], ["I", "2b", 0.25, 0.75, 0.6668]], "relaxed_in": "r²SCAN+rVV10", "starting_structure": "a calculated one from the Materials Project"}, "ground_state": {"method": "r²SCAN+rVV10", "program": "dft", "energy_above_hull_meV_per_atom": 0, "magnetic_order": "none"}, "notes_on_the_results": {"notes": ["Without the coupling, neither edge is a threefold level that lies clear of the other bands, so no split-off energy is given."]}, "run_times": {"this_property": ["r²SCAN single point, 2 runs (6 atoms): 5 s (60 k-points) and 8 s (252 k-points) on 4 vCPUs (AMD EPYC).", "r²SCAN single point with band energies, 2 runs (6 atoms, 60 k-points): 6 s (bands at 4 k-points) and 8 s (bands at 102 k-points) on 4 vCPUs (AMD EPYC).", "r²SCAN+SOC single point with band energies (6 atoms, 60 k-points, with a search for the band edges over many further k-points): 8 s on 16 vCPUs (AMD EPYC).", "Together these used 3.9 vCPU-minutes."]}}